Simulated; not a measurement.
{"formula": "IrCu2Zn6", "space_group": "P-3m1", "property": "electric field gradients and quadrupole couplings", "method": {"name": "r²SCAN", "program": "dft", "known_error": "These runs use's own PAW data, which differ from the ground state's."}, "notes": ["The gradients are for atoms at rest. Vzz is the tensor's principal value of largest size. A coupling is the size of eQVzz/h, for the isotope's tabulated quadrupole moment Q (Stone, IAEA, INDC(NDS)-0833, 2021). A site's number counts its element's sites in the structure's order.", "Spin–orbit coupling is left out, which can move the gradients at and beside Ir. In our tests it moved some heavy elements' by next to nothing, and Bi's in Bi₂Se₃ by over half."], "caution": "Some of these results are doubtful; see the notes after them.", "values": {"sites": {"Ir": {"Vzz_1e21_V_per_m2": -9.98, "asymmetry": 0.0, "Vzz_axis": "along c (towards a neighbouring Zn)", "isotope": "191Ir", "quadrupole_coupling_size_MHz": 197, "highest_NQR_line_MHz": 98.5}, "Cu": {"Vzz_1e21_V_per_m2": 0.0}, "Zn1": {"Vzz_1e21_V_per_m2": -4.05, "asymmetry": 0.0, "isotope": "67Zn", "quadrupole_coupling_size_MHz": 11.9, "highest_NQR_line_MHz": 3.58}, "Zn2": {"Vzz_1e21_V_per_m2": 0.51, "asymmetry": 0.0, "isotope": "67Zn", "quadrupole_coupling_size_MHz": 1.52, "highest_NQR_line_MHz": 0.455}, "Zn3": {"Vzz_1e21_V_per_m2": 4.48, "asymmetry": 0.0, "isotope": "67Zn", "quadrupole_coupling_size_MHz": 13.2, "highest_NQR_line_MHz": 3.96}}}, "structure": {"cell": {"a": 4.184, "c": 7.889}, "sites": [["Ir", "1a", 0, 0, 0], ["Cu", "2d", "1/3", "2/3", 0.2051], ["Zn", "2c", 0, 0, 0.3271], ["Zn", "2d", "1/3", "2/3", 0.5351], ["Zn", "2d", "1/3", "2/3", 0.8807]], "relaxed_in": "r²SCAN", "starting_structure": "a calculated one from the Alexandria database"}, "ground_state": {"method": "r²SCAN", "program": "dft", "energy_above_hull_meV_per_atom": 89, "magnetic_order": "none"}, "notes_on_the_results": {"notes": ["By Löwdin's projections in the DFT code, Ir's d orbitals hold 8.64 electrons, and dxy + dx²−y² − (dxz + dyz)/2 − dz² is +0.01, with z along the axis of Vzz. These counts move charge from anions to cations, so they compare only between sites with like neighbours, and to about 0.03 electron. A positive imbalance makes Vzz more positive, but uneven p orbitals, which aren't counted, often outweigh it.", "At Cu, Vzz is under 0.005 in size, and is counted as zero.", "The gradient at Ir is less sure than the known error says.", "At Zn1, Zn2 and Zn3, a coarser mesh of k-points may change the gradient by up to a quarter, or by 0.04 × 10²¹ V/m² where it is small."]}, "run_times": {"this_property": ["r²SCAN single point with electric field gradients (9 atoms, 4,400 k-points): 1.8 min on 4 vCPUs (Intel Xeon).", "r²SCAN single point with electric field gradients on a coarser k-mesh as a check (9 atoms, 1,800 k-points): 51 s on 4 vCPUs (Intel Xeon).", "r²SCAN single point (9 atoms, 972 k-points): 32 s on 4 vCPUs (AMD EPYC).", "Together these used 13 vCPU-minutes."]}}